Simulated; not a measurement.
{"material": "amorphous SiO₂/largely crystalline HfO₂ with an oxide layer of 50% Dy and 50% V", "family": "dipole layers between amorphous silica and largely crystalline hafnia", "design": {"dopant": "Dy", "codopant": "V", "share": 50}, "added_cations_1e14_per_cm2": {"Dy": 3.63, "V": 3.63}, "method": "Learned potentials made this structure. NEP89 quenched the two films, and PET-MAD relaxed them, and then, with every mass set to 25 u, melted the middle of the stack at 5000 K, held it at 3200 K for 4.5 ps, cooled it to 1400 K in 9 ps and then to 100 K, and relaxed it. r²SCAN in our DFT code at 500 eV (PAW, Γ point, dipole correction) then relaxed it for up to 12 steps, towards 0.12 eV/Å. Atoms tagged 0 stayed where the potentials put them, and those tagged 2 moved as one body. The undoped stacks' and crystalline oxides' values were calculated beforehand in our DFT code, with the same PAW files. A threshold shift is the vacuum step of a blank, which is the same stack with a layer of HfO₂, less this stack's. The learned potential is poor for open 4f shells, so it melted Y in place of Dy, and only the DFT relaxation tells the two apart. There Dy is trivalent, with its 4f electrons held in the core, so their levels are left out of the gap.", "check_against_measurements": "This method missed its check: for six elements, differences between mean shifts were 0.32 V off, where 0.25 was allowed and predicting no change gives 0.44. That supports a large change's direction, and not its size. The other quantities are unchecked. Measured with Dy alone, in other stacks: about −0.25 V from a 1 nm cap, of which an unknown share reached the interface (Van Elshocht et al., Journal of Vacuum Science and Technology B 27, 209, 2009). No measured shift was compared for V.", "limits": "There is no silicon channel, gate metal or fixed charge, and the layer was put at the interface by hand. The potentials have no explicit long-range electrostatics. PET-MAD's energies favour large dipoles more than r²SCAN's do, so it probably exaggerates differences between layers. The slab's free faces can set its gap. The melt's height is fixed by an assumed volume for each oxide, which the added thickness mostly repeats.", "note": "This is one small glass. Its step scatters from glass to glass by 0.6 to 1.2 V, depending on the layer, so only the mean of many is a prediction. A state's shares are as our DFT code divides it among the atoms, and another division would give other shares.", "caution": "Some of these results are doubtful; see the notes after them.", "zero_of_the_shifts": "The blank only adds HfO₂ to HfO₂, which should shift nothing, yet its vacuum step lies 0.26 ± 0.05 V from that of the stack with no layer, for an unknown cause. So the zero of these shifts is unsure by about that much, and those from the blank were mostly more negative than the measured ones.", "threshold_shift_of_all_cells_V": {"mean": -0.297, "standard_error": 0.083, "cells": 126, "mean_from_the_stack_with_no_layer": -0.037}, "r2SCAN": {"vacuum_step_hafnia_less_silica_eV": -1.585, "slab_gap_eV": 1.796, "highest_filled_state_shares": {"O": 0.95, "Si": 0.04, "Hf": 0.0, "V": 0.0, "Dy": 0.01}, "lowest_empty_state_shares": {"O": 0.24, "Si": 0.0, "Hf": 0.03, "V": 0.73, "Dy": 0.0}, "threshold_shift_V": -0.003, "largest_force_left_eV_per_angstrom": 0.257, "dopants": {"Dy": {"effective_coordination_number": 5.29, "oxygen_bond_angstrom": 2.27, "share_of_its_oxygens_on_Si": 0.19, "share_of_its_oxygens_on_Hf": 0.62}, "V": {"effective_coordination_number": 4.12, "oxygen_bond_angstrom": 1.745, "share_of_its_oxygens_on_Si": 0.11, "share_of_its_oxygens_on_Hf": 0.67}}, "Si_O_Si_bridges": 45, "oxygens_on_one_Si": 6, "O_O_bonds": 0}, "structure_from_the_learned_potentials": {"cell_angstrom": [10.5, 10.5, 29.0], "elements": "O Si O O Si O O O O O O O Si Si O O Si Si O O Si O O O O O O Si Si O Si Si O Si Si Si O Si O O O Si Si O O O O O Si Si O O Si Si O O O O O O Si O O O O Si O O O O Si O O O O Hf O O Hf O O O O O O O Hf O O O O O O Hf O O O O Hf O O O Hf Hf O O Hf Hf O O O O O O O O Hf O Hf O Hf Hf O Hf O Hf O Hf O Hf Hf O Hf O O Hf O Hf Hf O O Hf O Hf O O O O O O O O V O V V O O O O O V O Dy O Dy Dy Dy", "tags": "111010100010011100000100100111111011000101011111000100100001010010110010122222112211112221212122112212111122211111121222122221212111212122211211111111111111111111111111", "positions_angstrom": [[3.137, 5.954, 9.773], [1.929, 6.712, 10.528], [9.239, 2.784, 11.78], [10.174, 3.996, 5.023], [5.66, 1.168, 11.59], [6.128, 1.006, 5.501], [5.58, 1.31, 9.97], [4.032, 7.667, 8.124], [0.287, 7.834, 7.339], [8.171, 8.088, 7.688], [5.435, 10.246, 12.275], [9.475, 1.37, 5.414], [5.433, 10.312, 6.395], [3.354, 4.408, 9.37], [9.796, 8.725, 9.676], [9.431, 0.246, 11.455], [9.619, 8.668, 8.089], [2.504, 10.096, 6.657], [2.319, 4.42, 5.402], [2.261, 8.677, 5.855], [0.765, 8.012, 5.794], [6.828, 6.931, 9.732], [1.303, 0.606, 6.284], [10.314, 9.224, 5.184], [7.712, 8.835, 11.262], [5.412, 8.695, 6.078], [7.575, 3.194, 5.325], [2.047, 5.234, 12.941], [4.54, 8.992, 11.851], [4.579, 3.976, 10.341], [6.97, 7.369, 11.305], [8.52, 1.564, 11.026], [9.985, 3.83, 9.587], [4.936, 7.294, 6.82], [4.705, 3.796, 11.988], [0.673, 4.309, 10.557], [6.409, 2.52, 7.627], [6.594, 1.3, 8.688], [6.242, 6.45, 7.267], [2.02, 3.634, 9.931], [8.523, 5.543, 8.247], [9.3, 9.115, 11.163], [10.264, 0.127, 6.068], [8.054, 1.418, 9.459], [0.829, 4.356, 12.21], [3.203, 9.158, 12.775], [6.1, 4.282, 12.556], [5.462, 7.648, 11.944], [9.132, 2.937, 5.732], [0.816, 5.0, 5.655], [6.099, 10.469, 7.878], [1.964, 8.176, 9.948], [6.217, 2.586, 6.002], [9.75, 4.507, 8.121], [1.608, 5.693, 14.436], [9.269, 3.171, 7.336], [0.504, 5.069, 7.253], [4.152, 6.164, 5.944], [0.719, 6.55, 5.091], [4.247, 9.222, 10.266], [3.755, 4.588, 6.174], [3.049, 0.211, 15.243], [2.544, 9.824, 8.249], [3.454, 4.271, 7.738], [10.175, 8.342, 12.263], [7.463, 6.754, 8.26], [4.592, 2.182, 12.236], [7.207, 1.462, 12.017], [3.888, 0.28, 6.254], [4.923, 3.544, 5.676], [3.259, 8.693, 9.122], [9.679, 10.195, 7.531], [1.153, 9.426, 18.193], [2.8, 2.331, 21.957], [0.074, 2.322, 22.152], [4.204, 7.572, 22.447], [2.832, 0.574, 23.908], [8.084, 0.574, 23.908], [7.509, 2.589, 16.352], [3.725, 2.285, 18.33], [0.068, 5.819, 22.156], [8.078, 4.073, 23.923], [1.384, 0.646, 20.014], [6.823, 4.314, 19.303], [7.086, 7.536, 16.486], [1.549, 4.259, 19.709], [9.451, 4.069, 22.447], [2.828, 4.071, 23.918], [0.393, 0.568, 23.967], [3.764, 6.957, 16.101], [2.791, 5.817, 21.96], [9.824, 0.336, 16.349], [8.041, 5.817, 21.962], [8.098, 5.811, 19.826], [8.05, 2.333, 21.962], [0.074, 9.317, 22.148], [6.143, 1.935, 18.917], [3.949, 7.675, 20.266], [1.541, 2.322, 23.539], [8.08, 7.57, 23.912], [4.031, 3.971, 20.325], [5.639, 7.577, 23.977], [10.008, 7.829, 14.184], [10.433, 0.63, 18.329], [5.607, 3.144, 16.599], [9.143, 4.061, 20.34], [4.204, 4.073, 22.447], [6.792, 2.325, 23.544], [5.32, 9.322, 22.155], [1.246, 2.03, 17.822], [9.086, 0.69, 20.139], [1.317, 8.561, 14.713], [9.283, 7.587, 20.274], [1.395, 6.381, 17.287], [7.651, 4.819, 16.474], [0.389, 7.57, 23.972], [5.058, 3.846, 18.41], [5.644, 0.573, 23.97], [9.456, 7.568, 22.444], [5.637, 4.073, 23.976], [7.811, 9.123, 19.841], [4.21, 0.575, 22.443], [2.828, 7.57, 23.914], [6.788, 5.822, 23.547], [5.325, 2.326, 22.154], [7.984, 2.477, 19.829], [5.317, 5.825, 22.161], [2.557, 9.364, 19.785], [2.798, 9.32, 21.959], [2.782, 5.818, 19.864], [0.076, 7.676, 18.306], [1.497, 7.445, 19.753], [1.54, 9.318, 23.539], [8.71, 9.309, 14.391], [8.05, 9.32, 21.96], [2.351, 2.457, 19.802], [0.386, 4.069, 23.973], [9.461, 0.569, 22.442], [6.79, 9.322, 23.541], [3.977, 0.562, 20.329], [4.249, 5.706, 18.41], [1.536, 5.817, 23.543], [6.556, 9.714, 18.152], [8.227, 9.578, 16.401], [7.273, 0.708, 15.742], [9.702, 7.822, 16.307], [2.175, 6.629, 12.124], [2.97, 4.295, 16.314], [4.053, 9.644, 18.386], [0.575, 5.915, 10.193], [0.954, 0.508, 13.627], [3.427, 4.415, 12.824], [5.39, 0.366, 19.176], [7.909, 6.367, 12.099], [2.161, 9.904, 14.054], [8.327, 6.328, 16.337], [6.783, 7.383, 19.524], [8.718, 2.218, 17.986], [8.95, 6.1, 14.645], [6.427, 0.06, 20.451], [8.506, 2.904, 14.657], [2.486, 5.902, 16.055], [9.1, 9.275, 18.311], [8.156, 4.428, 12.976], [9.082, 6.166, 18.076], [9.27, 0.958, 13.963], [2.854, 2.11, 16.399], [5.128, 7.731, 17.99]]}, "structure_after_r2SCAN": {"cell_angstrom": [10.5, 10.5, 29.0], "elements": "O Si O O Si O O O O O O O Si Si O O Si Si O O Si O O O O O O Si Si O Si Si O Si Si Si O Si O O O Si Si O O O O O Si Si O O Si Si O O O O O O Si O O O O Si O O O O Si O O O O Hf O O Hf O O O O O O O Hf O O O O O O Hf O O O O Hf O O O Hf Hf O O Hf Hf O O O O O O O O Hf O Hf O Hf Hf O Hf O Hf O Hf O Hf Hf O Hf O O Hf O Hf Hf O O Hf O Hf O O O O O O O O V O V V O O O O O V O Dy O Dy Dy Dy", "tags": "111010100010011100000100100111111011000101011111000100100001010010110010122222112211112221212122112212111122211111121222122221212111212122211211111111111111111111111111", "positions_angstrom": [[3.188, 5.916, 9.827], [1.972, 6.692, 10.55], [9.378, 2.678, 11.6], [10.174, 3.996, 5.023], [5.693, 1.137, 11.553], [6.128, 1.006, 5.501], [5.563, 1.31, 9.946], [4.032, 7.667, 8.124], [0.287, 7.834, 7.339], [8.171, 8.088, 7.688], [5.597, 10.176, 12.193], [9.475, 1.37, 5.414], [5.433, 10.312, 6.395], [3.36, 4.375, 9.367], [9.861, 8.702, 9.658], [9.407, 0.116, 11.51], [9.619, 8.668, 8.089], [2.504, 10.096, 6.657], [2.319, 4.42, 5.402], [2.261, 8.677, 5.855], [0.765, 8.012, 5.794], [6.835, 6.871, 9.732], [1.303, 0.606, 6.284], [10.314, 9.224, 5.184], [7.849, 8.619, 11.327], [5.412, 8.695, 6.078], [7.575, 3.194, 5.325], [2.029, 5.11, 12.898], [4.73, 8.889, 11.783], [4.563, 3.878, 10.332], [7.089, 7.169, 11.314], [8.564, 1.464, 10.993], [9.982, 3.844, 9.563], [4.936, 7.294, 6.82], [4.678, 3.693, 11.972], [0.669, 4.285, 10.524], [6.409, 2.52, 7.627], [6.594, 1.3, 8.688], [6.242, 6.45, 7.267], [2.014, 3.611, 9.901], [8.523, 5.543, 8.247], [9.398, 8.986, 11.162], [10.264, 0.127, 6.068], [8.063, 1.288, 9.442], [0.8, 4.294, 12.171], [3.376, 8.997, 12.696], [6.047, 4.211, 12.552], [5.601, 7.533, 11.959], [9.132, 2.937, 5.732], [0.816, 5.0, 5.655], [6.099, 10.469, 7.878], [2.043, 8.169, 10.006], [6.217, 2.586, 6.002], [9.75, 4.507, 8.121], [1.528, 5.526, 14.399], [9.269, 3.171, 7.336], [0.504, 5.069, 7.253], [4.152, 6.164, 5.944], [0.719, 6.55, 5.091], [4.366, 9.157, 10.224], [3.755, 4.588, 6.174], [3.379, -0.389, 15.271], [2.544, 9.824, 8.249], [3.454, 4.271, 7.738], [10.412, 8.259, 12.164], [7.463, 6.754, 8.26], [4.58, 2.074, 12.239], [7.214, 1.582, 11.933], [3.888, 0.28, 6.254], [4.923, 3.544, 5.676], [3.291, 8.701, 9.122], [9.679, 10.195, 7.531], [1.17, 8.815, 17.829], [2.818, 1.717, 21.479], [0.092, 1.708, 21.674], [4.222, 6.958, 21.97], [2.85, -0.04, 23.43], [8.102, -0.04, 23.431], [7.511, 2.007, 16.014], [3.619, 1.769, 17.753], [0.086, 5.205, 21.678], [8.096, 3.459, 23.445], [1.454, 0.063, 19.59], [6.764, 3.65, 18.832], [7.211, 6.963, 16.129], [1.487, 3.685, 19.333], [9.469, 3.455, 21.97], [2.846, 3.457, 23.44], [0.411, -0.046, 23.489], [3.856, 6.498, 15.716], [2.809, 5.203, 21.482], [9.902, -0.288, 16.05], [8.059, 5.203, 21.484], [8.077, 5.116, 19.369], [8.069, 1.719, 21.484], [0.093, 8.703, 21.671], [6.094, 1.293, 18.198], [3.985, 7.054, 19.736], [1.56, 1.708, 23.062], [8.099, 6.956, 23.435], [4.002, 3.374, 19.823], [5.657, 6.963, 23.499], [10.227, 7.319, 13.947], [10.437, 0.039, 18.029], [5.672, 2.73, 16.064], [9.067, 3.384, 19.878], [4.222, 3.459, 21.969], [6.811, 1.711, 23.066], [5.338, 8.708, 21.678], [1.121, 1.535, 17.474], [9.144, 0.087, 19.756], [1.4, 8.334, 14.57], [9.266, 6.949, 19.836], [1.624, 5.788, 17.28], [7.733, 4.261, 16.087], [0.407, 6.956, 23.494], [4.993, 3.252, 17.848], [5.662, -0.041, 23.492], [9.474, 6.954, 21.967], [5.655, 3.459, 23.498], [7.775, 8.483, 19.427], [4.228, -0.039, 21.966], [2.847, 6.956, 23.437], [6.806, 5.208, 23.07], [5.343, 1.712, 21.677], [7.855, 1.788, 19.399], [5.335, 5.211, 21.683], [2.583, 8.777, 19.348], [2.816, 8.706, 21.481], [2.705, 5.252, 19.352], [0.086, 7.096, 18.052], [1.471, 6.937, 19.546], [1.559, 8.704, 23.062], [8.831, 8.718, 14.148], [8.068, 8.706, 21.482], [2.351, 1.923, 19.335], [0.405, 3.455, 23.496], [9.479, -0.045, 21.964], [6.809, 8.708, 23.064], [4.051, 0.0, 19.845], [4.166, 5.098, 17.863], [1.555, 5.203, 23.066], [6.567, 9.057, 17.746], [8.242, 8.953, 16.069], [7.374, 0.118, 15.415], [9.866, 7.227, 16.02], [2.158, 6.548, 12.163], [3.001, 3.772, 15.791], [4.105, 9.05, 17.952], [0.621, 5.903, 10.186], [1.387, 0.522, 13.951], [3.386, 4.288, 12.792], [5.399, -0.24, 18.668], [8.029, 6.089, 12.004], [2.398, 9.596, 14.047], [8.454, 5.742, 15.993], [6.79, 6.731, 19.104], [8.717, 1.572, 17.634], [9.122, 5.566, 14.344], [6.541, -0.36, 19.948], [8.657, 2.34, 14.438], [2.618, 5.418, 15.897], [9.115, 8.679, 17.971], [8.135, 4.044, 12.859], [9.185, 5.512, 17.705], [9.574, 0.42, 13.978], [2.516, 1.616, 15.872], [5.156, 7.121, 17.6]]}, "notes_on_the_results": {"known_limit": "Where our DFT code holds a lanthanide's 4f shell in the core, it uses pslibrary's PAW files with an added f projector. That projector was set by agreement with VASP, so a repeat in VASP isn't wholly independent. "}, "run_times": ["melt and quench of 2 cells with the learned potential PET-MAD, 64 runs (168 atoms): 2,543 to 5,725 s each on 4 vCPUs (AMD EPYC, Intel Xeon).", "r²SCAN relaxation in our DFT code, 128 runs (168 atoms): 115 to 1,198 s each on 16 vCPUs (AMD EPYC, Intel Xeon).", "HSE06 single point in our DFT code, 4 runs (168 atoms): 693 to 1,513 s each on 16 vCPUs (AMD EPYC, Intel Xeon)."]}